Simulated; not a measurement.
{"formula": "La2CoGa", "space_group": "P2_1/m", "property": "relaxed structure and formation energy", "method": {"name": "r²SCAN", "program": "dft", "known_error": "On magnetic metals in our tests, it missed measured formation enthalpies by 0.08 eV per atom and volumes by 2% on average. Its competing phases and elements may have used any of our builds. Put on one zero, their energies agreed within 0.13 meV per atom in nine of ten, but about one magnetic run in fifty ended in another state."}, "notes": ["A learned potential took the relaxation's first steps, and DFT finished it. No distortion of lower symmetry was looked for, except any that an order of spins or orbitals brings, so the crystal may be unstable against one.", "The hull is built from a list of measured and predicted phases of these elements, in the same method. Most of those were relaxed by a learned potential and then loosely by DFT, which in a few left the potential's cell as it was.", "In our tests the cohesive energies of 22 transition metals missed by 0.4 eV per atom on average, and a compound carries its elements' errors in proportion.", "The states at the Fermi level are averaged over about 0.1 eV.", "A label such as La1 counts that element's sites, in the structure's order.", "The formation energy is relative to double hcp La, ferromagnetic fcc Co (lower in r²SCAN than its usual form) and α-Ga.", "Our list of phases has no other structure of this formula, so none was compared.", "r²SCAN puts the magnetic metals Cr, Fe and Co too low in energy beside many of their compounds, so one that has been made can seem unstable, most of all where that element is among its competing phases. In our tests, the formation energies of CoSb, Co₂P, Zr₂Co, HfCo₂, FeGe, FeSi and Cr₃Si lay about 0.1 to 0.2 eV per atom above measured ones, but those of Pt's alloys with Cr or Fe (CrPt₃, FePt, FePt₃ and Fe₃Pt) lay about as far below.", "A non-collinear magnetic order, of which none was calculated, may be lower.", "r²SCAN can give a metal moments that are too large, or that the real one lacks, and can choose the wrong order."], "values": {"formation_energy_eV_per_atom": -0.246, "energy_above_hull_meV_per_atom": 138, "cohesive_energy_eV_per_atom": 4.1, "band_gap_eV": 0.0, "states_at_fermi_level_per_eV_per_atom": 0.89, "unenhanced_sommerfeld_coefficient_mJ_per_K2_per_mol_of_atoms": 2.11, "density_g_per_cm3": 6.64, "volume_Å3_per_atom": 25.41, "magnetic_order": "antiferromagnetic", "kind_of_order_is_decided_in_this_method": true, "net_moment_μB_per_formula_unit": 0.0, "dimensions_of_bonding": 3, "is_polar": false, "nearest_neighbours_Å": {"Co–Ga": 2.52, "La–Co": 2.94}, "neighbours": {"La1": "2 Co at 2.94 Å, 4 Ga (1 at 3.19, 2 at 3.25 and 1 at 3.44 Å) and 8 La at 3.75 to 4.01 Å [1 more Co at 3.66 Å]", "La2": "3 Co (2 at 2.99 and 1 at 3.15 Å), 3 Ga (1 at 3.23 and 2 at 3.28 Å) and 8 La at 3.74 to 3.86 Å [1 more Co at 3.64 Å]", "Co": "2 Ga at 2.52 Å (96° apart) and 5 La (2 at 2.94, 2 at 2.99 and 1 at 3.15 Å)", "Ga": "2 Co at 2.52 Å (96° apart) and 7 La at 3.19 to 3.44 Å"}, "shortest_distances_of_other_pairs_Å": {"Co–Co": 3.75, "Ga–Ga": 3.75}, "lowest_mixture_of_other_formulas": [{"formula": "La5Ga3", "space_group": "P4/ncc", "share_of_atoms": 0.667, "formation_energy_eV_per_atom": -0.557, "structure_is_from": "the Materials Project"}, {"formula": "LaCo3", "space_group": "R-3m", "share_of_atoms": 0.333, "formation_energy_eV_per_atom": -0.036, "structure_is_from": "Alexandria"}], "energy_above_that_mixture_meV_per_atom": 138}, "structure": {"cell": {"a": 6.252, "b": 3.753, "c": 9.106, "beta": 107.93}, "sites": [["La", "2e", 0.2044, 0.25, 0.4113], ["La", "2e", 0.7281, 0.25, 0.9427], ["Co", "2e", 0.1167, 0.25, 0.7903], ["Ga", "2e", 0.6681, 0.25, 0.2828]], "relaxed_in": "r²SCAN", "before_relaxation": {"source": "a guess, made by putting other elements into a known structure and scaling its cell", "space_group": "P2_1/m", "cell": {"a": 6.204, "b": 3.956, "c": 8.758, "beta": 109.57}, "sites": [["La", "2e", 0.1894, 0.25, 0.408], ["La", "2e", 0.7218, 0.25, 0.9494], ["Co", "2e", 0.1103, 0.25, 0.7931], ["Ga", "2e", 0.6495, 0.25, 0.2878]]}}, "run_times": {"relaxation_and_ground_state": ["The learned potential PET-OMat, first guess at the structure, which DFT may not use (8 atoms): 8 s on 4 vCPUs (AMD EPYC).", "r²SCAN single point, 3 runs (8 atoms): from 18 s (240 k-points, light settings) to 24 s (50 k-points, spin-polarised) on 4 vCPUs (AMD EPYC), summing to 62 s.", "r²SCAN single point, 27 runs (spin-polarised): from 13 s (8 atoms, 240 k-points, light settings) to 79 s (16 atoms, 240 k-points) on 16 vCPUs (AMD EPYC), summing to 13 min.", "r²SCAN relaxation, 4 runs (spin-polarised): from 40 s (8 atoms, 192 k-points, 6 steps) to 97 s (16 atoms, 100 k-points, 9 steps) on 16 vCPUs (AMD EPYC), summing to 3.8 min.", "r²SCAN single point with band energies (16 atoms, 216 k-points, bands at 176 k-points, spin-polarised): 1.9 min on 16 vCPUs (AMD EPYC).", "Together these used 5.1 vCPU-hours."]}}